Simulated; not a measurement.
{"formula": "RbAg5Se3", "space_group": "P4/nbm", "property": "band gap", "method": {"name": "HSE06, without phonons or spin–orbit coupling", "program": "dft", "known_error": "In our tests HSE06 closed several narrow gaps, of up to 0.3 eV, and an optical one of 0.75 eV. A zero can also be false where the real crystal has a lower symmetry."}, "notes": ["The calculation keeps the crystal's symmetry, so it could miss a gap that needs orbitals or charges to order, or atoms to pair.", "The remaining notes are on the crystal's structure and ground state.", "r²SCAN puts Cu's and Ag's filled d levels too high, so such a compound's gap is typically 0.6 to 1.1 eV too narrow, and can close."], "values": {"band_gap_eV": 0.0}, "structure": {"origin_choice": 2, "cell": {"a": 6.001, "c": 11.458}, "sites": [["Rb", "2c", 0.75, 0.25, 0], ["Ag", "2b", 0.25, 0.25, 0.5], ["Ag", "8m", 0.0558, 0.9442, 0.3111], ["Se", "2d", 0.75, 0.25, 0.5], ["Se", "4g", 0.25, 0.25, 0.1758]], "relaxed_in": "r²SCAN", "starting_structure": "a measured one from the Crystallography Open Database"}, "ground_state": {"method": "r²SCAN", "program": "dft", "energy_above_hull_meV_per_atom": 7, "band_gap_eV": 0.0, "magnetic_order": "none"}, "notes_on_the_results": {"notes": ["The bands touch, cross or nearly do, so any gap is under 0.05 eV.", "The band edges aren't followed once the gap has closed, so how far the bands overlap or have crossed is unknown."]}, "run_times": {"this_property": ["HSE06 single point with band energies (18 atoms, 75 k-points, bands at 5 k-points): 59 s on 32 vCPUs (AMD EPYC).", "HSE06 single point (18 atoms, 75 k-points): 56 s on 16 vCPUs (AMD EPYC).", "Together these used 46 vCPU-minutes."]}}